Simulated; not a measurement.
{"title": "HCl splitting its H–Cl bond, from starts over Y and O, on hydroxylated bixbyite Y₂O₃(111), with 3.1 bridging OH per nm²", "sort": "an etchant's dissociation", "process": "chemical etching, by neutral molecules or atoms in a vacuum, with no ions, light or solvent", "equation": "the surface + HCl(g) → Cl (on 1 Y) + H (on 1 O)", "notation": "A star marks an atom that is bound to the rest of the solid, a dot a dangling bond, and (g) one molecule or atom in the gas.", "surface": "hydroxylated bixbyite Y₂O₃(111), with 3.1 bridging OH per nm².", "molecules": ["HCl, hydrogen chloride"], "series": [{"series": "A molecule parts over two of the surface's atoms (the proton's relay: none; the surface: hydroxylated bixbyite Y₂O₃(111), with 3.1 bridging OH per nm²; the atoms to which its halves are drawn: Y and O)", "what_changes": "the etchant", "here": "HCl"}, {"series": "A molecule parts over two of the surface's atoms (the etchant: HCl; the proton's relay: none; the atoms to which its halves are drawn: a cation and O)", "what_changes": "the surface and its site", "here": "hydroxylated bixbyite Y₂O₃(111), with 3.1 bridging OH per nm²; Y and O"}], "method": {"slab": "The slab was cut from the bulk crystal, with 3 trilayers, of which the lowest is held. Water was split on it, at places that were sought with the learned potential PET-MAD and ranked in r²SCAN+rVV10. Its back has the same ending, which is held too. For this record DFT relaxed all but the 49 held atoms of the slab's 138 (Y₄₈H₁₂O₇₈), in a periodic cell of 14.97 by 14.97 Å at 120° (1.94 nm²) that is 25 Å high.", "dft": "Plane-wave PAW DFT, with a cutoff of 540 eV (around which the plane waves fade out), the Γ point alone, Gaussian smearing of 0.01 eV and a dipole correction. Each gas is one molecule in a box, at the same cutoff. Structures were converged on r²SCAN+rVV10's own forces, to 0.03 eV/Å unless a doubt says otherwise, by our optimiser, in which a learned potential only chooses the next point. Each energy is then a single point with a search for lower electronic states, magnetic ones included. The values in HSE06-D3(BJ), rev-vdW-DF2, RPBE and ωB97M-V are such single points on r²SCAN+rVV10's structures, and not those methods' own minima or saddles. RPBE has no dispersion term, so can put a state that dispersion binds, as it does a large adsorbed molecule, far too high.", "search": "Paths were searched with the potential PET-MAD (PET-MAD-S 1.6, learned from r²SCAN without spin), with D3(BJ) added. From 3 choices of reacting atoms it relaxed 128 poses with the bonds half made, tried to climb from 11 of them to saddles, and drove the bonds from 16 other starts, and found 16 paths, repeats included. One of the lowest paths was then tried in DFT. A lower path, or another reaction altogether, may exist. Any barrier between the gas and the path's start wasn't searched for in DFT. Beside those counts, a second search from 26 new starts, with another learned potential, offered DFT no further path.", "zero_point_terms": "They are harmonic, from the vibrations of 10 atoms at and around the reacting bonds, with all the others held."}, "known_errors": ["This sort of step hasn't been checked against measurements. Where 17 saddles from the same search were set against experiments, mostly for small molecules on silicon and metals, r²SCAN+rVV10's energy from the gas was off by 0.38 eV on average (70% of their mean size), and too low in 16.", "In a random 44 steps with a whole barrier, a harder search from another seed moved that by a mean 0.04 eV (3%), and lowered no highest saddle by over 0.05 eV, but in two it found only a barrier 0.3 or 0.5 eV (5 or 48%) higher. Of eight with a partial or stray path, it lowered one by 1.05 eV (75% of those barriers' mean). Of 11 with no barrier, it gave a saddle in one. ", "Energies are electronic ones, extrapolated to no smearing, with no zero-point, thermal or entropy terms and no spin–orbit coupling. They hold for this slab and coverage, and the slab's size wasn't varied for this case."], "reacting_bonds": {"mechanism_searched": "The molecule's Cl is drawn towards Y, but may end elsewhere. Its H is drawn towards O, but may end elsewhere.", "site_and_mechanism": "over two bonded atoms", "bonds_to_break": ["Cl139–H140"], "pairs_that_the_search_drew_together": ["Y112–Cl139", "O126–H140"]}, "outcome": "No barrier was found along this path. DFT followed it downhill to the reacted state. It starts 0.29 eV below the reactants apart, with the gas's nearest atom 2.6 Å from one of the surface's. The lowest product found is Cl (on 3 Y) + H (on 1 O).", "values": [{"quantity": "barrier from the path's start to its end", "definition": "No saddle was found, in r²SCAN+rVV10. The other methods didn't test that.", "eV": {"r²SCAN+rVV10": 0.0}}, {"quantity": "reaction energy", "definition": "The energy of the path's end less that of the reactants apart. It's negative where the step releases energy. The product is the minimum in which this path ends, and may not be the lowest.", "eV": {"r²SCAN+rVV10": -2.28, "HSE06-D3(BJ)": -2.37, "rev-vdW-DF2": -2.03, "RPBE": -1.61, "ωB97M-V": -2.29}, "agreement": "The slab's 4 methods with dispersion agree on the sign, and span 0.34 eV, or 15% of r²SCAN+rVV10's value. RPBE, without dispersion, has the same sign as r²SCAN+rVV10.", "zero_point_term_to_add_eV": {"r²SCAN+rVV10": 0.14}}, {"quantity": "reaction energy to the lowest product found", "definition": "The energy of the same bond's splitting, to the lowest product found, which a separate search for this surface's adsorbed forms had reached, and DFT relaxed again here. No path to that product was calculated. This case's series take this value. In it Y104 is bonded to O100, O101, O80, O94, O122, O130 and Cl139; O122 is bonded to H140, Y106, Y111 and Y104; Cl139 is bonded to Y104, Y102 and Y103; H140 is bonded to O122.", "eV": {"r²SCAN+rVV10": -2.88, "HSE06-D3(BJ)": -2.93, "rev-vdW-DF2": -2.59, "RPBE": -2.11, "ωB97M-V": -2.95}, "agreement": "The slab's 4 methods with dispersion agree on the sign, and span 0.36 eV, or 13% of r²SCAN+rVV10's value. RPBE, without dispersion, has the same sign as r²SCAN+rVV10."}], "states": {"about": "All of these are r²SCAN+rVV10's, unless a key names another method. An atom's number is its place in the cell, and a bonded neighbour is any atom within about 1.3 times the sum of the covalent radii, which at a saddle can be a mere contact. Energies count from the surface before the step, with any arriving gas far away. Stiff vibrations are the harmonic ones above 1300 cm⁻¹, of the atoms around the reacting bonds alone. A slab's gap and edges are those of the whole thin slab at its k-points, surface states and underside included, so they aren't the material's own. Where a molecule has no bound empty level, its LUMO is a state of its box. The dipole is the whole cell's, and is positive where its positive end is on top.", "in_order": [{"state": "the surface before the step", "is": "a minimum", "bonded_neighbours_Å": {"Y112": "O87 2.18, O126 2.20, O118 2.22, O119 2.25, O97 2.43", "O126": "Y112 2.20, Y106 2.22, Y115 2.23"}, "bader_charges_e": {"Y112": 2.19, "O126": -1.46}, "gap_eV": {"r²SCAN+rVV10": 3.87, "HSE06-D3(BJ)": 4.67}, "band_edges_from_the_vacuum_eV": {"r²SCAN+rVV10": {"highest_filled": -5.13, "lowest_empty": -1.26}, "HSE06-D3(BJ)": {"highest_filled": -5.8, "lowest_empty": -1.14}}, "dipole_e_Å": 0.03}, {"state": "the arriving gas", "is": "a molecule of HCl", "lengths_Å": {"Cl139–H140": 1.28}, "stiff_vibrations_per_cm": [2974], "bonded_neighbours_Å": {"Cl139": "H140 1.28", "H140": "Cl139 1.28"}, "bader_charges_e": {"Cl139": -0.29, "H140": 0.29}, "homo_lumo_gap_eV": {"r²SCAN+rVV10": 7.77, "HSE06-D3(BJ)": 8.29}}, {"state": "the path's start", "is": "no minimum, but the point from which DFT's free relaxation began, as the potential's search placed it", "energy_eV": -0.29, "lengths_Å": {"Cl139–H140": 1.29, "Y112–Cl139": 4.53, "O126–H140": 2.58}}, {"state": "the path's end", "is": "a minimum", "energy_eV": -2.28, "lengths_Å": {"Cl139–H140": 2.35, "Y112–Cl139": 4.58, "O126–H140": 0.97}, "stiff_vibrations_per_cm": [3655], "bonded_neighbours_Å": {"Y112": "O87 2.15, O118 2.16, O119 2.22, O126 2.31, O97 2.36", "O126": "H140 0.97, Y112 2.31, Y106 2.35, Y115 2.47", "Cl139": "Y115 2.77", "H140": "O126 0.97"}, "bader_charges_e": {"Y112": 2.19, "O126": -1.38, "Cl139": -0.81, "H140": 0.59, "sum over the atoms from the gas": -0.22}, "gap_eV": {"r²SCAN+rVV10": 3.92, "HSE06-D3(BJ)": 4.71}, "dipole_e_Å": -0.7, "other_bonds_since_the_reactants": "Y115–Cl139 formed"}]}, "structures": {"about": "Positions in Å of the reacting groups and the atoms that hold them, with the vacuum along +z. The minima and saddles are r²SCAN+rVV10's. The slab is periodic in its plane, so two bonded atoms may be printed a cell apart.", "the path's start": "O87 9.28 3.39 12.40; O97 9.54 0.84 13.60; Y106 13.19 3.16 14.23; Y112 9.34 3.05 14.56; Y115 11.31 0.14 14.60; O118 7.34 2.19 14.92; O119 9.39 5.26 14.93; O126 11.34 2.31 15.21; Cl139 10.56 2.95 18.92; H140 10.95 2.87 17.69", "the path's end": "O87 9.26 3.40 12.40; O97 9.59 0.89 13.68; Y106 13.30 3.18 14.15; Y112 9.25 3.06 14.53; Y115 11.31 0.03 14.70; O118 7.31 2.19 14.91; O119 9.38 5.25 14.93; O126 11.35 2.44 15.24; Cl139 11.52 0.36 17.44; H140 11.47 2.35 16.20"}, "run_times": ["search for the step's paths with the learned potential PET-MAD and D3(BJ) (140 atoms): 689 s on 16 vCPUs (Intel Xeon).", "starts for a second search with the learned potential PET-MAD and D3(BJ) (140 atoms): 416 s on 8 vCPUs (AMD EPYC).", "searches for saddles and their ends with a learned potential, and not DFT (140 atoms): 6 s on one shared H100.", "r²SCAN+rVV10 relaxation, with the learned potential PET-MAD choosing the steps, 2 runs (138 to 140 atoms): 120 to 175 s each on 16 vCPUs (AMD EPYC 9755, Intel Xeon).", "r²SCAN+rVV10 single point, with a search for lower electronic states, 4 runs (138 to 140 atoms): 139 to 412 s each on 16 vCPUs (AMD EPYC, AMD EPYC 9755, Intel Xeon).", "r²SCAN+rVV10 relaxation of a molecule in the DFT code, with the learned potential PET-MAD choosing the steps (2 atoms): 11 s on 8 vCPUs (AMD EPYC).", "r²SCAN+rVV10 single point of a molecule in the DFT code, with a search for lower electronic states (2 atoms): 15 s on 8 vCPUs (AMD EPYC).", "r²SCAN+rVV10 search for saddles and their ends in the DFT code, with the learned potential PET-MAD choosing the steps (140 atoms): 284 s on 16 vCPUs (Intel Xeon).", "rev-vdW-DF2 single point, with a search for lower electronic states, 3 runs (138 to 140 atoms): 77 to 140 s each on 16 vCPUs (AMD EPYC, AMD EPYC 9755).", "RPBE single point, with a search for lower electronic states, 3 runs (138 to 140 atoms): 78 to 108 s each on 16 vCPUs (AMD EPYC 9755, Intel Xeon).", "HSE06-D3(BJ) single point, with a search for lower electronic states, 3 runs (138 to 140 atoms): 20 to 24 s each on one H100.", "ωB97M-V single point, with a search for lower electronic states, 3 runs (138 to 140 atoms): 44 to 74 s each on one H100.", "rev-vdW-DF2 single point of a molecule in the DFT code, with a search for lower electronic states (2 atoms): 12 s on 8 vCPUs (AMD EPYC).", "RPBE single point of a molecule in the DFT code, with a search for lower electronic states (2 atoms): 6 s on 8 vCPUs (AMD EPYC).", "HSE06-D3(BJ) single point of a molecule in the DFT code, with a search for lower electronic states (2 atoms): 14 s on 8 vCPUs (AMD EPYC).", "ωB97M-V single point of a molecule in the DFT code, with a search for lower electronic states (2 atoms): 33 s on 8 vCPUs (AMD EPYC).", "r²SCAN+rVV10 force constants by finite differences in the DFT code, 2 runs (138 to 140 atoms): 756 to 1,189 s each on 16 vCPUs (Intel Xeon).", "r²SCAN+rVV10 force constants by finite differences in the DFT code (2 atoms): 27 s on 8 vCPUs (AMD EPYC)."]}